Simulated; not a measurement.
{"formula": "Na3FeSe3", "space_group": "P2_1/c", "property": "magnetic ordering temperature, exchange couplings and magnons", "method": {"name": "r²SCAN linear response, with a classical Monte Carlo", "program": "The DFT code and UppASD 6.0.2"}, "notes": ["The spins are turned slightly, with all the electrons free to relax, and the energy is mapped on E = −Σ J e·e over pairs of unit vectors, so a positive J favours parallel spins.", "The magnons are from linear spin-wave theory without anisotropy.", "The Curie–Weiss temperature is much rougher than an ordering temperature, and can have the wrong sign where couplings compete.", "A coupling's neighbours are the number of such pairs that an atom of its first site has, on average.", "With the same couplings, quantum spins S would have mean-field and Curie–Weiss temperatures (S + 1)/S times as large as these classical ones.", "An element's sites are numbered as they come in the structure.", "The remaining notes are on the crystal's structure and ground state.", "r²SCAN can choose the wrong magnetic order, or give one to a crystal that really has none."], "caution": "Some of these results are doubtful; see the notes after them.", "values": {"neel_temperature_K": 30, "mean_field_temperature_K": 620, "curie_weiss_temperature_K": -687, "model_keeps_the_order": true, "magnon_bandwidth_meV": 25, "fastest_magnon_speed_km_per_s": 13, "slowest_magnon_speed_km_per_s": 2.5, "mean_spins_with_what_they_induce_μB": {"Fe": 4.64}, "chief_couplings": [{"pair": "Fe–Fe", "distance_Å": 2.99, "neighbours": 1, "spins": "opposed", "J_meV": -154.6}, {"pair": "Fe–Fe", "distance_Å": 6.86, "neighbours": 1, "spins": "opposed", "J_meV": -3.8}, {"pair": "Fe–Fe", "distance_Å": 7.54, "neighbours": 2, "spins": "parallel", "J_meV": -2.3}]}, "structure": {"cell": {"a": 7.423, "b": 7.15, "c": 14.949, "beta": 119.47}, "sites": [["Na", "4e", 0.005, 0.0116, 0.2777], ["Na", "4e", 0.3803, 0.0114, 0.5952], ["Na", "4e", 0.4457, 0.5106, 0.6114], ["Fe", "4e", 0.0002, 0.6312, 0.4224], ["Se", "4e", 0.0099, 0.206, 0.9254], ["Se", "4e", 0.3009, 0.2299, 0.228], ["Se", "4e", 0.301, 0.7494, 0.4256]], "relaxed_in": "r²SCAN", "starting_structure": "a measured one from the Crystallography Open Database"}, "ground_state": {"method": "r²SCAN", "program": "dft", "energy_above_hull_meV_per_atom": 0, "magnetic_order": "antiferromagnetic"}, "notes_on_the_results": {"notes": ["In this calculation it is an insulator. The moments on Se2 (0.27 μB) and Se3 (0.26 μB) count as induced, and not as spins. Induced moments are by Hirshfeld's partitioning.", "All of one atom's couplings add up to: Fe +160 meV. In such a sum each counts as positive where it favours this order. The model fades them out between 7 and 14 Å, and each sum is of the faded ones, though the chief couplings are given whole. In the model, parallel spins lie 169 meV per spin above this order, with the structure held.", "In the model this order is stable against every small turn, so no spiral, canting or other order lies lower.", "In one direction its order has next to no stiffness, since its layers or chains are hardly coupled or since couplings cancel, and a lone layer or chain of such spins never quite orders. So the Monte Carlo's figure is only an estimate: the temperature at which the order spreads across the finite sample that was simulated, or across one of its layers. Whether and where the real crystal orders would depend on its anisotropy and on quantum fluctuations, which are left out.", "The response is on a k-mesh of 32 points, with a smearing of 0.05 eV.", "For Cr, Mn, Fe and Ni, r²SCAN's couplings are usually too strong (judging by Alaei et al., arXiv:2504.15764). Classical spins order too low, which partly hides that in the temperature.", "The remaining notes are on the crystal's structure and ground state.", "Without a U, the gap in r²SCAN of a compound with moments on an open d shell can be several times too narrow."]}, "run_times": {"this_property": ["r²SCAN single point (28 atoms, 24 k-points, spin-polarised, light settings): 22 s on 16 vCPUs (AMD EPYC).", "r²SCAN single point with exchange couplings (28 atoms, 32 k-points, spin-polarised): 13 min on 16 vCPUs (Intel Xeon).", "UppASD, classical Heisenberg Monte Carlo temperature scan with the model's ground state and spin waves (4 spins and 126 couplings per cell, supercells of some thousands of spins): 4.9 min on 2 vCPUs (AMD EPYC).", "Together these used 3.8 vCPU-hours."]}}